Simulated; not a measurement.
{"formula": "Mg5Ni4Cu", "space_group": "P4/mmm", "property": "magnetic moments under pressure", "method": {"name": "r²SCAN, from cells of slightly less and more volume with the shape and atoms relaxed, at 0 K", "program": "dft", "known_error": "In our tests of r²SCAN on three strongly magnetic metals, the net moment's fall with pressure was within 12% of the measured one in two of them, but three times too small in YFe₂, and in 29 crystals whose d ln m/d ln V was 1 or more, another meta-GGA found no magnetic order in half, and typically differed by a factor of two in the rest."}, "caution": "The crystal's structure or ground state is in some doubt; see the notes after the results.", "values": {"log_moment_slope_with_log_volume": 6.44, "hydrostatic_bulk_modulus_GPa": 91.4}, "structure": {"cell": {"a": 2.999, "c": 15.557}, "sites": [["Mg", "1a", 0, 0, 0], ["Mg", "2g", 0, 0, 0.196], ["Mg", "2g", 0, 0, 0.3932], ["Ni", "2h", 0.5, 0.5, 0.0974], ["Ni", "2h", 0.5, 0.5, 0.2934], ["Cu", "1d", 0.5, 0.5, 0.5]], "relaxed_in": "r²SCAN", "starting_structure": "a calculated one from the Alexandria database"}, "ground_state": {"method": "r²SCAN", "program": "dft", "energy_above_hull_meV_per_atom": 60, "magnetic_order": "antiferromagnetic", "kind_of_order_is_decided_in_this_method": false}, "notes_on_the_results": {"notes": ["With 2% less and more volume (steps of 0.02 in ln V), and the shape and atoms relaxed, in the same magnetic order, the pressure changes by +1.91 and −1.75 GPa, which is a bulk modulus of 91.4 GPa. Each 1% of volume changes a by 0.36% and c by 0.27%.", "The integral of the spin density's size, which is 0.10 μB per atom, changes by −12.66% when squeezed and by +13.10% when stretched, so d ln m/d ln V is 6.44.", "The remaining notes are on the crystal's structure and ground state.", "The magnetic order is undecided, since the lowest states are too close to rank with confidence. DFT often gives a metal weak moments that the real one lacks, so this one's may not be real."]}, "run_times": {"this_property": ["r²SCAN relaxation in a fixed cell, 7 runs (20 atoms, 324 k-points, spin-polarised): from 33 s (1 step) to 2.0 min (4 steps) on 16 vCPUs, summing to 6.8 min."]}}